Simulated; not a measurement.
{"formula": "BiTaO4", "space_group": "P-1", "property": "effective masses", "method": {"name": "r²SCAN without spin–orbit coupling or phonons, as the bare bands' conductivity masses, averaged over each edge's carriers at 300 K", "program": "The DFT code and BoltzTraP2 26.3.1", "known_error": "Without spin–orbit coupling, masses in compounds of Tl, Pb, Bi, Po or At can be far off, and in our tests on two lead chalcogenides were about four times the measured ones or more."}, "notes": ["A carrier's mass is the harmonic mean over directions.", "The distance to the next band is the least at one k-point, among the states within 0.1 eV of the edge.", "Spin–orbit coupling on its heavy atoms can change the masses markedly.", "Coordinates of k are in the reciprocal axes of the conventional cell.", "The remaining notes are on the crystal's structure and ground state.", "A real form can lie above another if it is made at high pressure or temperature. DFT can also misrank two forms, as r²SCAN puts rutile above anatase, and hcp Co above bcc.", "With spin–orbit coupling a gap in r²SCAN is usually too narrow, so it needn't be nearer the real one than the gap without."], "caution": "The crystal's structure or ground state is in some doubt; see the notes after the results.", "values": {"electron_mass_mₑ": 1.4, "electron_masses_by_direction_mₑ": {"at 5° from c": 0.64, "at 17° from the normal to the bc plane": 3.0, "at 19° from b": 5.6}, "electron_density_of_states_mass_mₑ": 3.7, "effective_density_of_conduction_states_at_300_K_per_cm3": 1.8e+20, "conduction_bottom_at": "zone-boundary point k = (0, 0.5, 0)", "distance_to_the_next_conduction_band_eV": 0.02, "hole_mass_mₑ": 1.5, "hole_masses_by_direction_mₑ": {"at 22° from c": 0.77, "at 21° from a": 1.7, "at 7° from the normal to the ac plane": 14}, "hole_density_of_states_mass_mₑ": 2.4, "effective_density_of_valence_states_at_300_K_per_cm3": 9.6e+19, "valence_top_at": "zone-boundary point k = (0, 0.5, 0)", "distance_to_the_next_valence_band_eV": 0.23}, "structure": {"cell": {"a": 5.59, "b": 7.693, "c": 7.806, "alpha": 102.67, "beta": 90.16, "gamma": 93.49}, "sites": [["Bi", "2i", 0.2138, 0.1666, 0.384], ["Bi", "2i", 0.2675, 0.1188, 0.8786], ["Ta", "2i", 0.2584, 0.6749, 0.3097], ["Ta", "2i", 0.2753, 0.6569, 0.8084], ["O", "2i", 0.0448, 0.8478, 0.8551], ["O", "2i", 0.063, 0.8929, 0.327], ["O", "2i", 0.0576, 0.4556, 0.781], ["O", "2i", 0.2073, 0.6704, 0.5493], ["O", "2i", 0.3408, 0.6837, 0.0531], ["O", "2i", 0.4253, 0.4521, 0.2705], ["O", "2i", 0.4559, 0.1663, 0.6359], ["O", "2i", 0.4896, 0.1059, 0.1785]], "relaxed_in": "r²SCAN", "starting_structure": "a calculated one from the Materials Project"}, "ground_state": {"method": "r²SCAN", "program": "dft", "energy_above_hull_meV_per_atom": 9, "magnetic_order": "none"}, "notes_on_the_results": {"notes": ["The remaining notes are on the crystal's structure and ground state.", "The crystal lies 9 meV per atom above another structure of this formula, a measured one (COD 1532721) in space group Pnna.", "Without spin–orbit coupling, a wide gap in r²SCAN of an oxide of Bi is typically within about 10% of the measured edge of absorption."]}, "run_times": {"this_property": ["r²SCAN single point with band energies, 5 runs (24 atoms, 36 k-points): from 12 s (bands at 91 k-points) to 69 s (bands at 320 k-points) on 16 vCPUs, summing to 3.2 min.", "BoltzTraP2, band interpolation and Boltzmann transport (24 atoms, 7 bands, 611 irreducible k-points): 8 s on 4 vCPUs (AMD EPYC).", "Together these used 52 vCPU-minutes."]}}